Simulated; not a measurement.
{"formula": "K3Nd3P4S16", "space_group": "C2/c", "property": "relaxed structure and formation energy", "method": {"name": "r²SCAN+rVV10", "program": "our DFT code"}, "notes": ["A learned potential took the relaxation's first steps, and DFT finished it. No distortion of lower symmetry was looked for, except any that an order of spins or orbitals brings, so the crystal may be unstable against one.", "The hull is built from a list of measured and predicted phases of these elements, in the same method. Most of those were relaxed by a learned potential and then loosely by DFT, which in a few left the potential's cell as it was.", "A label such as K1 counts that element's sites, in the structure's order.", "Our list of phases has no other structure of this formula, so none was compared.", "Nd is calculated as trivalent, with its 4f electrons held in the core, so their moment and levels are left out. Its PAW file is pslibrary's, regenerated with an added f projector that was set by agreement with VASP.", "Holding 4f in the core leaves false steps in formation energy from one lanthanide to the next. The energy above the hull mostly cancels these steps. A frozen 4f shell overstates the lanthanides' contraction. In our r²SCAN tests against measured cells, insulators' volumes were typically 2% too large with Pr or Nd and 1 to 2% too small with Dy to Tm, against 0.5% too large with Y, La or Lu.", "The gap in r²SCAN+rVV10 is usually too narrow, but the 4f levels that are left out, above all Pr's and Tb's, can really lie inside a wide gap, and make the real one narrower still."], "structure": {"cell": {"a": 16.202, "b": 11.626, "c": 14.662, "beta": 90.22}, "sites": [["K", "4a", 0, 0, 0], ["K", "8f", 0.2104, 0.179, 0.3392], ["Nd", "4e", 0, 0.7498, 0.25], ["Nd", "8f", 0.13, 0.3815, 0.0134], ["P", "8f", 0.0831, 0.3141, 0.5221], ["P", "8f", 0.1849, 0.1454, 0.8589], ["S", "8f", 0.0105, 0.2611, 0.4159], ["S", "8f", 0.0204, 0.4335, 0.6029], ["S", "8f", 0.0927, 0.0473, 0.806], ["S", "8f", 0.1121, 0.1808, 0.6049], ["S", "8f", 0.1608, 0.3156, 0.8263], ["S", "8f", 0.1859, 0.3926, 0.4735], ["S", "8f", 0.1853, 0.1314, 0.9984], ["S", "8f", 0.2031, 0.3999, 0.1912]], "relaxed_in": "r²SCAN+rVV10", "before_relaxation": {"source": "a measured one from the Crystallography Open Database", "space_group": "C2/c", "cell": {"a": 16.15, "b": 11.636, "c": 14.678, "beta": 90.4}, "sites": [["K", "4a", 0, 0, 0], ["K", "8f", 0.2087, 0.1798, 0.3379], ["Nd", "4e", 0, 0.7493, 0.25], ["Nd", "8f", 0.1303, 0.382, 0.0131], ["P", "8f", 0.0824, 0.3154, 0.5234], ["P", "8f", 0.1846, 0.1464, 0.8598], ["S", "8f", 0.0095, 0.2618, 0.4181], ["S", "8f", 0.0202, 0.4347, 0.6034], ["S", "8f", 0.0922, 0.0489, 0.8064], ["S", "8f", 0.1118, 0.1829, 0.6061], ["S", "8f", 0.1603, 0.3159, 0.8271], ["S", "8f", 0.1852, 0.3932, 0.4738], ["S", "8f", 0.1855, 0.1321, 0.9987], ["S", "8f", 0.2033, 0.3989, 0.1897]]}}, "values": {"formation_energy_eV_per_atom": -1.273, "energy_above_hull_meV_per_atom": 0, "band_gap_eV": 2.71, "gap_is_direct": false, "least_direct_gap_eV": 2.73, "density_g_per_cm3": 2.85, "volume_Å3_per_atom": 26.56, "magnetic_order_without_4f_moments": "none", "dimensions_of_bonding": 3, "is_polar": false, "nearest_neighbours_Å": {"P–S": 2.02, "Nd–S": 2.84, "K–S": 3.17}, "neighbours": {"K1": "8 S at 3.17 to 3.37 Å [KS₈ cube]", "K2": "8 S at 3.19 to 3.56 Å [2 more S at 4.21 to 4.32 Å]", "Nd1 and Nd2": "8 S at 2.84 to 3.08 Å", "P1 and P2": "4 S at 2.02 to 2.09 Å", "S1, S3, S4, S6 and S8": "1 P at 2.02 to 2.04 Å, 1 Nd at 2.84 to 2.92 Å and 2 K at 3.17 to 3.56 Å", "S2": "1 P at 2.09 Å and 3 Nd (1 at 3.03, 1 at 3.05 and 1 at 3.08 Å)", "S5 and S7": "1 P at 2.05 to 2.07 Å, 2 Nd at 2.89 to 3.05 Å and 1 K at 3.21 to 3.37 Å"}, "shortest_distances_of_other_pairs_Å": {"K–P": 3.74}, "lowest_mixture_of_other_formulas": [{"formula": "K3NdP2S8", "space_group": "P2_1/c", "share_of_atoms": 0.538, "formation_energy_eV_per_atom": -1.257, "structure_is_from": "the Materials Project"}, {"formula": "NdPS4", "space_group": "I4_1/acd", "share_of_atoms": 0.462, "formation_energy_eV_per_atom": -1.266, "structure_is_from": "the Materials Project"}], "energy_above_that_mixture_meV_per_atom": -12}, "measured": ["Measured at 220 K: a = 16.150 Å, b = 11.636 Å, c = 14.678 Å and β = 90.40° (Wu and Bensch, Inorganic Chemistry, 2008; COD 4305272). The relaxed volume is 0.1% larger. In the measured cell, the relaxed fractional coordinates put every atom within 0.04 Å of its measured place.", "Measured: volume 26.52 Å³/atom (220 K, diffraction)."], "notes_on_the_results": {"notes": ["Through its 8 S, Nd1 shares edges with 2 Nd and 4 P, and corners with 2 Nd. Through its 8 S, Nd2 shares edges with 3 Nd and 4 P, and a corner with 1 Nd. Through its 4 S, each P shares edges with 3 Nd. That count leaves out K.", "The formation energy is relative to bcc K, double hcp Nd, black P (measured enthalpies usually start from red P or else from white P, which lies higher) and orthorhombic S₈.", "The relaxed crystal is itself among the listed phases, one from the Materials Project, and the Materials Project or the COD lists a sample in its space group.", "No moments survive from a start with parallel spins.", "The band gap is indirect, from a point near k = (0.32, 0.13, 0.29) to a point near k = (0.57, 0.03, 0.1). At their nearest, the two edges' k-points lie 0.14 Å⁻¹ apart. The least direct gap lies at a point near k = (0.45, 0.04, 0.23). Here k is in the reciprocal axes of the conventional cell."], "on_the_method": {"known_error": "On compounds with a large volume per atom in our tests, it missed measured formation enthalpies by 0.06 eV per atom and volumes by 1.7% on average. Its competing phases and elements may have used any of our builds. Put on one zero, their energies agreed within 0.13 meV per atom in nine of ten, but about one magnetic run in fifty ended in another state."}}, "run_times": {"relaxation_and_ground_state": ["The learned potential PET-OMat, first guess at the structure, which DFT may not use (52 atoms): 16 s on 4 vCPUs (AMD EPYC).", "Our DFT code, r²SCAN+rVV10 single point, 2 runs (52 atoms): 20 s (32 k-points) and 21 s (9 k-points, spin-polarised) on 16 vCPUs (AMD EPYC).", "Our DFT code, r²SCAN+rVV10 relaxation (52 atoms, 9 k-points, 7 steps): 28 s on 16 vCPUs (AMD EPYC).", "Our DFT code, r²SCAN+rVV10 single point with band energies, 3 runs (52 atoms, 8 k-points): from 49 s (bands at 54 k-points) to 62 s (bands at 51 k-points) on 16 vCPUs (AMD EPYC), summing to 2.8 min.", "Together these used 65 vCPU-minutes."]}}